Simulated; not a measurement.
{"formula": "PbCuScS3", "space_group": "Cmcm", "property": "refractive index and optical absorption", "method": {"name": "r²SCAN by independent particles, moved to HSE06's gap, without excitons, local fields, phonons or spin–orbit coupling", "program": "dft", "known_error": "In our tests on 54 crystals with direct gaps over 1.2 eV, it missed the refractive index measured below the gap by 3% on average, while Abbe numbers were about a quarter too high, and absorption near the edge was often only half the measured."}, "notes": ["If p, d or f levels of Pb form a band edge, spin–orbit coupling mixes them, which can brighten a weak or forbidden transition, though not one that parity forbids, and can shrink the spread between polarisations.", "The onsets share the error of HSE06's gap. In our tests on 56 compounds of Tl, Pb or Bi, HSE06 without spin–orbit coupling missed the measured gap by 0.5 eV on average, and was usually too wide.", "Coordinates of k are in the reciprocal axes of the conventional cell.", "The remaining notes are on the crystal's structure and ground state.", "r²SCAN puts Cu's and Ag's filled d levels too high, so such a compound's gap is typically 0.6 to 1.1 eV too narrow, and can close.", "With spin–orbit coupling a gap in r²SCAN is usually too narrow, so it needn't be nearer the real one than the gap without."], "caution": "Some of these results are doubtful; see the notes after them.", "values": {"refractive_index_at_long_wavelengths": 2.99, "electronic_permittivity": 8.94, "refractive_index_at_589_nm": 3.34, "refractive_index_at_589_nm_by_polarisation": {"along a": 3.39, "along b": 3.27, "along c": 3.37}, "birefringence_at_long_wavelengths": 0.077, "birefringence_at_589_nm": 0.118, "abbe_number": null, "onset_of_direct_absorption_at_1_per_μm_eV": 2.48, "onset_above_band_gap_eV": 0.43, "onset_of_direct_absorption_at_10_per_μm_eV": 3.04, "direct_absorption_at_589_nm_per_μm": 0, "efficiency_of_an_ideal_solar_cell_0.5_μm_thick_by_direct_absorption_percent": 10.5}, "structure": {"cell": {"a": 3.802, "b": 12.921, "c": 9.754}, "sites": [["Pb", "4c", 0, 0.25, 0.25], ["Cu", "4c", 0, 0.5322, 0.25], ["Sc", "4a", 0, 0, 0], ["S", "4c", 0, 0.9276, 0.25], ["S", "8f", 0, 0.3674, 0.5572]], "relaxed_in": "r²SCAN", "starting_structure": "a calculated one, made by putting other elements into a structure from the Materials Project or the Crystallography Open Database and relaxing it with the learned potential PET-OMat"}, "ground_state": {"method": "r²SCAN", "program": "dft", "energy_above_hull_meV_per_atom": 0, "magnetic_order": "none"}, "notes_on_the_results": {"notes": ["Every transition is moved up by 0.77 eV, which makes the least direct gap 2.36 eV, as in HSE06. The band gap in HSE06 is 2.05 eV, and without phonons nothing is absorbed between the two.", "The transition across r²SCAN's least direct gap, at the zone-boundary point k = (0, 1, 0), is weak: its Kane energy 2|p|²/m is 0.32 eV, as a mean over polarisations (0.96 along a, 0.00 along b and 0.00 along c). The first transition at that point whose mean Kane energy is 1 eV or more lies 0.84 eV higher.", "Some polarisation reaches 1 per μm at 2.38 eV, and at 2.70 eV all of them do, a spread of 0.32 eV. By axis, it is first reached at 2.38 eV along a, 2.70 eV along b and 2.63 eV along c.", "Up to 9 eV, the mean ε₂, smoothed by 0.1 eV, has a peak of 16 at 3.9 eV.", "The mean index rises by 0.3884 from 656 to 486 nm, for an Abbe number of 6.0, which doesn't count, since the crystal absorbs at or near those wavelengths.", "Sunlight (AM1.5G) offers 13.5 mA/cm² above the band gap of 2.05 eV, of which a film 500 nm thick on a mirror, with no reflection at its front, absorbs 6.6 by direct transitions. With only the radiative loss of a perfect absorber with that gap, a film's efficiency would be 10.5%. With so indirect a gap a real film also absorbs with a phonon's help, as silicon does, and could be far more efficient.", "Spin–orbit coupling, which is left out, narrows the least direct gap by 0.10 eV, and may move the onsets by as much. A solar cell's efficiency could be far from this one."]}, "run_times": {"this_property": ["HSE06 single point with band energies (12 atoms, 96 k-points, bands at 1 k-point): 19 s on 16 vCPUs (AMD EPYC).", "r²SCAN single point with independent-particle optics (12 atoms, 80 k-points, 40-point k-mesh for the optics, 119 bands, k·p interpolation between the k-points): 59 s on 4 vCPUs (Intel Xeon).", "r²SCAN single point with independent-particle optics (12 atoms, 80 k-points, 1 k-point for the optics, 30 empty bands): 28 s on 4 vCPUs (Intel Xeon).", "Together these used 11 vCPU-minutes."]}}